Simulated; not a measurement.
{"film": "amorphous Ga–Zn oxide (Ga:Zn = 1:1)", "defect": "one H in an oxygen vacancy", "method": "Plane-wave PAW DFT in VASP 6.6.1, with the potentials In_d, Ga_d_GW, Zn, O and H, at 450 eV, in a periodic amorphous cell of about 72 metal atoms, made self-consistent at the one k-point (¼, ¼, ¼). Each run begins with a rough one in PBEsol, which in a charged cell gives a BRMIX warning, as it starts from neutral atoms. Every run is a single point at a structure that r²SCAN relaxed in our DFT code, in a cell that a learned potential had quenched. A defect's structure is a minimum from a search about one site. It needn't be the lowest there, nor its charge the stable one. The cell has one defect for about 100 O, and a uniform background cancels any charge. Its O are matched to the perfect film's by the least movement, which also names any vacant site, and a distance from the defect is from the nearest of that site and its H. r²SCAN and LAK are meta-GGAs, and HSE06 is a screened hybrid. A hyperfine coupling, as ESR or ENDOR sees it, is between the cell's one unpaired electron and a nucleus, with the atoms at rest, scalar relativity and no spin–orbit coupling. It has an isotropic (Fermi contact) part and a dipolar one, and its principal values include both. The core's polarisation is included for O, and left out for the metals. The nuclear g-factors are 5.586 for ¹H, −0.758 for ¹⁷O, 1.231 for ¹¹⁵In, 1.344 for ⁶⁹Ga and 0.350 for ⁶⁷Zn, from PySCF's table. An atom's spin is that within its own sphere, so the atoms' spins add up to less than one, and H's small sphere holds only about 37% of a neutral H atom's. The spread is the share of the atoms over which the spin lies, by the participation ratio of their spins' sizes. The pattern's standard deviation is that in field of all the ESR lines together, resolved splittings included, from the couplings of all the cell's In, Ga and H, taken as those isotopes, over all directions, at a g of 2 and in a much greater field. It isn't one line's width, and where one nucleus gives most of it, ESR may see separate lines. In, Ga and Zn count as bonded to O within 2.65, 2.35 and 2.5 Å, and to H within 2.45, 2.2 and 2.25, and H to O within 1.3.", "film's_making": "The film is modelled by 8 cubic, periodic and stoichiometric cells of 162 atoms, with no surface and no hydrogen of their own. A learned potential cooled each from a melt, at 10 K/ps from 1,900 to 700 K, at no pressure. r²SCAN relaxed the cells to zero pressure, though a cube keeps a shear stress of about 1 GPa, and aged them: it put a vacancy (neutral, and +2) or a proton at each O, or a hydride beside each metal atom, relaxed, undid that and relaxed again, and kept any form that was over 0.04 eV lower with no O–O or metal–metal bond. A wider search can still find lower ones. A sputtered or ALD film isn't made so, and its structure may differ.", "known_errors": "Such a form is almost never the stable one, and many sites have none. Of about 2,100, 99% lay over the mean of the two neighbouring charges in HSE06, and a neutral H atom by 1.7 to 3.2 eV. In eight small radicals in r²SCAN, each element's largest principal values were on average within 3% of those of PySCF with all electrons. In another, whose spin lies in a p orbital of O, r²SCAN's isotropic part there was 50% too large, and HSE06's 4%. At a Zn with spin in its d shell, the core's term that is left out can exceed the isotropic coupling. In six defects' cells in r²SCAN, four k-points moved the largest isotropic coupling by at most 3%, though in three the gap closed, so a larger cell, which wasn't tried, might not hold the electron so. LAK's and HSE06's values are at r²SCAN's structure, and would differ at their own. No second code has repeated a film.", "lab_check": "Against the largest principal values at ten nuclei, of interstitial Zn in ZnSe, H in CaF₂, muonium in MgO and the radicals ZnH, GaO and InO, HSE06's median miss was 5%, with eight within 30%, which passes our bars of 15% and three quarters. r²SCAN's was 5%, and LAK's 6%. But the only Ga and In among them, in GaO and InO, were 46 and 68% too small in HSE06, 30 and 44% in r²SCAN, and 10 and 12% in LAK. We found no measured coupling of a vacancy, or in a film.", "series": "Hyperfine couplings: single H atoms in oxygen vacancies in amorphous Ga–Zn oxide (Ga:Zn = 1:1)", "cell": {"name": "cell 3, site 89", "atoms_with_no_defect": "Ga36 Zn36 O90", "side_Å": 12.71, "film's_density_g/cm³": 5.17}, "charge": "0", "hydrogen_is": "H on metal", "metals_about_the_vacant_site_in_the_perfect_film": "GaZn3", "atoms_within_4_Å_of_the_defect_or_described_below,_by_their_numbers_in_this_cell,_xyz_in_Å": "the vacant site: 0.13 0.26 -0.12; H 161: 0.00 0.00 0.00; Ga 14: -0.81 -0.96 0.94; Zn 58: -0.47 2.54 0.22; Zn 36: 0.35 -0.18 -2.72; Ga 16: -2.47 0.24 -1.16; O 108: -2.01 1.91 -0.73; O 145: -1.43 -0.91 -2.21; O 154: -2.64 -0.80 0.45; O 141: -0.39 -0.67 2.72; O 107: -0.52 -2.77 0.38; Zn 60: 2.35 2.02 0.20; O 120: 1.95 1.10 1.93; O 147: 1.43 -1.70 -1.89; O 95: -1.02 1.93 2.01; Ga 1: 0.39 1.07 2.85; Ga 21: 1.24 -2.78 -0.40; O 153: 3.38 0.43 -0.21; O 73: -0.09 1.60 -3.08; Zn 45: 2.91 -0.58 1.43; O 83: 2.13 -2.27 1.09; Zn 42: 3.30 -0.82 -1.62; Zn 70: 1.04 5.16 -0.25; O 119: -0.84 4.40 -0.27", "about_this_form": ["A wider search in r²SCAN has since found a lower form at this site and charge."], "electrons": "one more than O²⁻, OH⁻, H⁻ and H₂ need", "spin's_spread": {"r²SCAN": 0.05, "LAK": 0.05, "HSE06": 0.045}, "atom_with_the_most_spin_in_its_sphere": {"r²SCAN": "Zn 60", "LAK": "Zn 60", "HSE06": "Zn 60"}, "nuclei,_which_are_any_H_and_the_atoms_with_the_most_spin_or_contact_density": [{"nucleus": "¹H of atom 161", "neighbours_(and_how_many_O_each_metal_has)": "Ga at 1.57 Å (3 O); nearest O at 2.78 and 2.79 Å", "spin_in_s,_p_and_d": {"r²SCAN": "0.003 0.000 0.000", "LAK": "0.003 0.000 0.000", "HSE06": "0.002 0.000 0.000"}, "isotropic_coupling_MHz": {"r²SCAN": 11.1, "LAK": 10.2, "HSE06": 8.7}, "principal_values_MHz": {"r²SCAN": [8.5, 8.7, 16.1], "LAK": [7.6, 7.8, 15.1], "HSE06": [5.9, 6.0, 14.2]}}, {"nucleus": "⁶⁷Zn of atom 60", "neighbours": "O at 1.94, 2.01 and 2.35 Å; nearest metal Zn at 2.74 Å", "from_the_defect_Å": 2.86, "in_the_perfect_film": "O at 1.91, 1.92, 1.96 and 2.31 Å; nearest metal Zn at 2.63 Å", "moved_from_there_Å": 0.6, "spin_in_s,_p_and_d": {"r²SCAN": "0.075 0.053 0.004", "LAK": "0.078 0.056 0.002", "HSE06": "0.079 0.054 0.004"}, "isotropic_coupling_MHz": {"r²SCAN": 340, "LAK": 337, "HSE06": 347}, "principal_values_MHz": {"r²SCAN": [329, 333, 357], "LAK": [327, 329, 356], "HSE06": [336, 339, 365]}}, {"nucleus": "¹⁷O of atom 119", "neighbours_(and_how_many_O_each_metal_has)": "Zn at 1.96 Å (3 O), Zn at 2.03 Å (4 O), Zn at 2.05 Å (4 O), Zn at 2.22 Å (4 O)", "from_the_defect_Å": 4.25, "in_the_perfect_film": "Zn at 1.92 Å (4 O), Zn at 1.96 Å (4 O), Zn at 1.99 Å (4 O), Zn at 2.03 Å (4 O)", "moved_from_there_Å": 2.2, "spin_in_s,_p_and_d": {"r²SCAN": "0.005 0.089 0.000", "LAK": "0.005 0.090 0.000", "HSE06": "0.005 0.086 0.000"}, "isotropic_coupling_MHz": {"r²SCAN": -42.2, "LAK": -45.4, "HSE06": -40.9}, "principal_values_MHz": {"r²SCAN": [-25.1, -25.3, -76.2], "LAK": [-29.3, -29.6, -77.2], "HSE06": [-23.9, -24.1, -74.6]}}, {"nucleus": "⁶⁷Zn of atom 58", "neighbours": "O at 1.91, 1.96 and 1.97 Å; nearest metal Zn at 2.85 Å", "from_the_defect_Å": 2.38, "in_the_perfect_film": "O at 1.88, 1.93, 1.99 and 2.07 Å; nearest metal Zn at 2.63 Å", "moved_from_there_Å": 0.51, "spin_in_s,_p_and_d": {"r²SCAN": "0.031 0.038 0.010", "LAK": "0.031 0.038 0.009", "HSE06": "0.034 0.040 0.008"}, "isotropic_coupling_MHz": {"r²SCAN": 140, "LAK": 131, "HSE06": 144}, "principal_values_MHz": {"r²SCAN": [130, 134, 155], "LAK": [121, 124, 147], "HSE06": [135, 138, 160]}}, {"nucleus": "¹⁷O of atom 120", "neighbours_(and_how_many_O_each_metal_has)": "Ga at 1.81 Å (4 O), Zn at 1.99 Å (4 O), Zn at 2.01 Å (3 O)", "from_the_defect_Å": 2.86, "in_the_perfect_film": "Ga at 1.83 Å (5 O), Zn at 1.96 Å (4 O), Zn at 1.98 Å (4 O)", "moved_from_there_Å": 0.31, "spin_in_s,_p_and_d": {"r²SCAN": "0.005 0.067 0.000", "LAK": "0.005 0.068 0.000", "HSE06": "0.005 0.064 0.000"}, "isotropic_coupling_MHz": {"r²SCAN": -45.1, "LAK": -48.0, "HSE06": -42.9}, "principal_values_MHz": {"r²SCAN": [-32.1, -32.2, -71.2], "LAK": [-35.5, -35.8, -72.6], "HSE06": [-30.2, -30.4, -68.2]}}, {"nucleus": "⁶⁷Zn of atom 70", "neighbours": "O at 1.94, 2.00, 2.02 and 2.03 Å; nearest metal Zn at 2.78 Å", "from_the_defect_Å": 4.99, "in_the_perfect_film": "O at 1.95, 1.95, 1.96 and 2.06 Å; nearest metal Zn at 2.92 Å", "moved_from_there_Å": 0.35, "spin_in_s,_p_and_d": {"r²SCAN": "-0.002 0.003 0.011", "LAK": "-0.003 0.002 0.012", "HSE06": "-0.001 0.004 0.008"}, "isotropic_coupling_MHz": {"r²SCAN": -6.9, "LAK": -11.6, "HSE06": -3.7}, "principal_values_MHz": {"r²SCAN": [-3.2, -7.3, -10.1], "LAK": [-7.7, -12.3, -15.0], "HSE06": [0.0, -4.5, -6.5]}}, {"nucleus": "⁶⁹Ga of atom 14", "neighbours": "O at 1.85, 1.90 and 1.92 Å; H at 1.57 Å; nearest metal Ga at 2.94 Å", "from_the_defect_Å": 1.57, "in_the_perfect_film": "O at 1.80, 1.83, 1.90 and 1.91 Å; nearest metal Ga at 2.95 Å", "moved_from_there_Å": 0.07, "spin_in_s,_p_and_d": {"r²SCAN": "0.003 0.006 0.000", "LAK": "0.003 0.006 0.000", "HSE06": "0.003 0.005 0.000"}, "isotropic_coupling_MHz": {"r²SCAN": 53.9, "LAK": 54.9, "HSE06": 54.3}, "principal_values_MHz": {"r²SCAN": [50.1, 50.4, 61.2], "LAK": [51.0, 51.3, 62.4], "HSE06": [50.8, 51.0, 61.3]}}], "ESR_pattern's_standard_deviation_mT": {"whole": {"r²SCAN": 2.5, "LAK": 2.5, "HSE06": 2.4}, "without_the_nucleus_that_adds_most": {"r²SCAN": 1.2, "LAK": 1.1, "HSE06": 1.0}}, "run_times": ["r²SCAN single point with spin, and hyperfine couplings, in VASP (162 atoms): 1,656 s on 16 vCPUs (AMD EPYC).", "LAK single point with spin, and hyperfine couplings, in VASP (162 atoms): 1,670 s on 16 vCPUs (Intel Xeon).", "HSE06 single point with spin, and hyperfine couplings, in VASP (162 atoms): 3,912 s on 32 vCPUs (AMD EPYC)."]}